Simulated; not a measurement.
{"formula": "Mn2TiS6", "space_group": "C2/m", "property": "refractive index and optical absorption", "method": {"name": "r²SCAN+rVV10 by independent particles, moved to HSE06's gap, without excitons, local fields, phonons or spin–orbit coupling", "program": "dft", "known_error": "We have no test on magnets, and in our tests on 54 other crystals with direct gaps over 1.2 eV, it missed the refractive index measured below the gap by 3% on average."}, "notes": ["HSE06 can hold up moments and open a false gap in a compound that is really a metal, as many with one d electron or a mixed valence are.", "The onsets share the error of HSE06's gap. In our tests on 44 magnetic insulators of 3d metals, HSE06 missed the measured gap, mostly an edge of absorption, by 0.7 eV on average, and was usually too wide.", "The remaining notes are on the crystal's structure and ground state.", "r²SCAN+rVV10 can choose the wrong magnetic order, or give one to a crystal that really has none."], "caution": "Some of these results are doubtful; see the notes after them.", "values": {"refractive_index_at_long_wavelengths": 3.68, "electronic_permittivity": 13.5, "refractive_index_at_589_nm": 3.98, "refractive_index_at_589_nm_by_polarisation": {"at 31° from c": 3.56, "along b": 3.87, "at 48° from a": 4.51}, "birefringence_at_long_wavelengths": 1.11, "birefringence_at_589_nm": 0.952, "abbe_number": null, "onset_of_direct_absorption_at_1_per_μm_eV": 0.95, "onset_above_band_gap_eV": 0.13, "onset_of_direct_absorption_at_10_per_μm_eV": 1.41, "direct_absorption_at_589_nm_per_μm": 27, "efficiency_of_an_ideal_solar_cell_0.5_μm_thick_by_direct_absorption_percent": 23.9}, "structure": {"cell": {"a": 14.979, "b": 3.37, "c": 7.064, "beta": 106.98}, "sites": [["Mn", "4i", 0.3343, 0, 0.6692], ["Ti", "2a", 0, 0, 0], ["S", "4i", 0.1688, 0, 0.1022], ["S", "4i", 0.1716, 0, 0.5635], ["S", "4i", 0.4976, 0, 0.7541]], "relaxed_in": "r²SCAN+rVV10", "starting_structure": "a calculated one from the Alexandria database"}, "ground_state": {"method": "r²SCAN+rVV10", "program": "dft", "energy_above_hull_meV_per_atom": 14, "magnetic_order": "antiferromagnetic"}, "notes_on_the_results": {"notes": ["Every transition is moved up by 0.55 eV, which makes the least direct gap 0.82 eV, as in HSE06. That is also its band gap.", "The transition across r²SCAN+rVV10's least direct gap is forbidden or nearly so: its Kane energy 2|p|²/m is under 0.01 eV. The first transition at that point whose mean Kane energy is 1 eV or more lies 0.59 eV higher.", "Some polarisation reaches 1 per μm at 0.92 eV, and at 1.40 eV all of them do, a spread of 0.48 eV. The first polarisation lies along b and the last at 36° from c, 90° apart.", "Up to 8 eV, the mean ε₂, smoothed by 0.1 eV, has peaks of 11 at 1.7 eV and 15 at 3.0 eV.", "Light of 589 nm lies above the direct gap, so the index there is the real part of a complex one, which we haven't tested and which can change fast with the wavelength. The mean index doesn't rise from 656 nm to 486, where it is 3.75 and 3.62, so it has no Abbe number.", "Sunlight (AM1.5G) offers 53.5 mA/cm² above the band gap of 0.82 eV, of which a film 500 nm thick on a mirror, with no reflection at its front, absorbs 49.0. With only the radiative loss of a perfect absorber with that gap, a film's efficiency would be 23.9%. That is as uncertain as the absorption near the edge.", "The shift exceeds the gap that it corrects, so the strength of the absorption near the edge is uncertain. Where that absorption is strong, the index is uncertain too, even at long wavelengths. In a magnet one shift for all transitions is crude, and those within an ion's own shell, which colour many such crystals, are missing. Local fields would lower the index and the absorption most for light polarised perpendicular to its layers. In our tests on four layered semiconductors, that index less the one within the layers was 0.2 to 0.6 too high, so a large birefringence may be half the real one, and a small one many times too small or of the wrong sign.", "The remaining notes are on the crystal's structure and ground state.", "Calculated moments can open a gap as narrow as this crystal's in one that is really a metal, as r²SCAN's do in TaSe₂, though a real gap may also be wider."]}, "run_times": {"this_property": ["HSE06 single point with band energies, 3 runs (18 atoms, 18 k-points, spin-polarised): from 40 s (bands at 5 k-points) to 52 s (bands at 9 k-points) on 16 vCPUs (AMD EPYC), summing to 2.4 min.", "PBEsol+U single point, 6 runs (18 atoms, 10 k-points, spin-polarised): 10 to 15 s each on 4 vCPUs (AMD EPYC), summing to 69 s.", "PBEsol+U search for the lowest filling of the orbitals (18 atoms, 10 k-points, spin-polarised, light settings): 7 s on 4 vCPUs (AMD EPYC).", "r²SCAN+rVV10 single point with independent-particle optics (18 atoms, 120 k-points, 175 bands, k·p interpolation between the k-points, spin-polarised): 80 s on 16 vCPUs (AMD EPYC).", "r²SCAN+rVV10 single point with independent-particle optics (18 atoms, 120 k-points, 1 k-point for the optics, 52 empty bands, spin-polarised): 39 s on 16 vCPUs (AMD EPYC).", "Together these used 75 vCPU-minutes."]}}